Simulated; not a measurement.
{"formula": "Rb3PaSe4", "space_group": "Cmmm", "property": "band gap", "method": {"name": "HSE06, without phonons or spin–orbit coupling, but for the values that name the coupling", "program": "dft", "known_error": "In our three tests on gaps that end in an empty f level, HSE06 without spin–orbit coupling lay 0 to 1.1 eV above the measured optical gap."}, "notes": ["The change that spin–orbit coupling makes to the gap is from HSE06 made self-consistent with it.", "Coordinates of k are in the reciprocal axes of the conventional cell.", "The remaining notes are on the crystal's structure and ground state.", "Few compounds of Pa have been made, so a missing competing phase is likelier than usual."], "caution": "The crystal's structure or ground state is in some doubt; see the notes after the results.", "values": {"band_gap_eV": 2.2, "gap_type": "indirect", "valence_top_at": "zone-boundary point k = (0, 1, 0)", "conduction_bottom_at": "zone-boundary point k = (0.5, 0.5, 0.5)", "least_direct_gap_eV": 2.42, "least_direct_gap_at": "zone-boundary point k = (0, 0, 0.5)", "band_gap_with_spin_orbit_eV": 1.97, "least_direct_gap_with_spin_orbit_eV": 2.19}, "structure": {"cell": {"a": 9.566, "b": 13.227, "c": 4.389}, "sites": [["Rb", "2a", 0, 0, 0], ["Rb", "4f", 0.25, 0.25, 0.5], ["Pa", "2b", 0.5, 0, 0], ["Se", "4h", 0.303, 0, 0.5], ["Se", "4i", 0, 0.2974, 0]], "relaxed_in": "r²SCAN+rVV10", "starting_structure": "a calculated one from the Alexandria database"}, "ground_state": {"method": "r²SCAN+rVV10", "program": "dft", "energy_above_hull_meV_per_atom": 41, "band_gap_eV": 1.35, "band_gap_with_spin_orbit_eV": 1.08, "magnetic_order": "none"}, "notes_on_the_results": {"notes": ["The remaining notes are on the crystal's structure and ground state.", "The crystal lies 41 meV per atom above another structure of this formula, one built by analogy with a form of Rb₃USe₄, in space group P2/c."]}, "run_times": {"this_property": ["HSE06 single point with band energies, 2 runs (8 atoms): 21 s (12 k-points, bands at 1 k-point) and 79 s (54 k-points, bands at 4 k-points) on 16 vCPUs.", "HSE06+SOC single point with band energies (8 atoms, 12 k-points, bands at 1 k-point): 3.9 min on 16 vCPUs (Intel Xeon).", "Together these used 89 vCPU-minutes."]}}